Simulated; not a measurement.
{"property": "adsorption energy", "adsorbate": "H", "adsorbate_name": "hydrogen atom", "adsorbate_formula": "H", "surface": "bare amorphous Al₂O₃", "series": ["Adsorption of single atoms on bare amorphous Al₂O₃, changing the element", "Adsorption of H on bare Al₂O₃, changing its form and face", "Adsorption of H on amorphous Al₂O₃, changing how the surface is ended"], "definition": "The energy of the slab with one adsorbate, less those of the relaxed clean slab and the free adsorbate, so that a negative one means binding. It has no zero-point, thermal or spin–orbit term.", "method": "Plane-wave PAW DFT, with a dipole correction and Gaussian smearing of 0.01 eV, extrapolated to none. r²SCAN+rVV10 relaxed the slabs at a cutoff of 570 eV with the Γ point. rev-vdW-DF2, RPBE-D3 and HSE06-D3 are self-consistent single points on those structures, at 510 eV. D3 is the dftd3 library's, with zero damping for RPBE and Becke–Johnson damping for HSE06. The free adsorbate is in a box, at Γ. The DFT code's cutoffs are the middle of a smooth edge, and its single points have its search for lower electronic states. Its runs with the adsorbate are spin-polarised, with the total moment held. This state may have a partly filled band, so it and the clean slab also had single points with a Γ-centred 3×3 mesh, with a free moment, which ended at 0.1 μB. Those raise its energy in r²SCAN+rVV10 by 0.25 eV (21% of the first value), and give the values here. A rise from filling a band belongs to this coverage, and would be smaller for a more dilute adsorbate. The structures were relaxed on the first mesh, from which the levels, moments and other properties come too.", "slab": "The slab was cut from a glass that the learned potential PET-MAD-S 1.6 quenched from the melt, and that r²SCAN+rVV10 relaxed to zero stress. Its lower part is held, and carries three split water molecules. That potential placed the water, and annealed the slab, and r²SCAN+rVV10 then chose among several forms. Its cell has 36 Al, 57 O and 6 H, and one adsorbate on one side, which is 0.90 per nm².", "search": "The learned potential PET-MAD with D3 proposed poses from 64 starts and 8 further moves. DFT took a few steps in 10 trials, and went on to relax 4. The search didn't look for reactions with the surface or for sites beneath it, which may lie lower. Starts were put in contact, so a barrier may lie between the gas and a structure here.", "known_errors": "Against 25 measured energies of small molecules on bare MgO, TiO₂ and ZnO, r²SCAN+rVV10 passed our check. It missed them by 0.12 eV on average (20% of their mean), always binding too strongly, and changes between like cases by 0.08 eV (23%). The other methods' errors in the energies were 9% in rev-vdW-DF2, 17% in RPBE-D3, 24% in HSE06-D3 and 19% in ωB97M-V. None of those adsorbates was a radical or a reactive fragment, so this case counts as unchecked. In 76 adsorptions of molecules on silicon and, less often, its oxide and nitride, mostly weak ones, the mean differences from our values corrected to CCSD(T) were 8% (0.05 eV) for r²SCAN+rVV10, 10% for rev-vdW-DF2, 12% for ωB97M-V, 15% for RPBE-D3 and 17% for HSE06-D3. In 70 random cases, two searches that were at least as thorough as this one differed by over 0.05 eV in five (by up to 1.2 eV, or about 50%), and in a sixth only one of them found a minimum with the molecule whole. So a lower structure is missed in a few per cent or more. In 25 cases, 1.3 to 2 times the area moved the energy by 0.02 eV on average (1%), and 0.19 at most. In 27 cases on nine crystalline faces, a slab half as thick again moved it by 0.01 eV on average (1%) and 0.08 at most, but on rutile TiO₂(110) the thickness moved it by up to 0.3 eV (12%). ", "notes": ["This is one patch of 1.1 nm² of one glass, whose sites differ from each other and from other patches'."], "doubts": ["Some of these results are doubtful; see the notes after them."], "adsorption_energy_eV": {"r²SCAN+rVV10": -0.95, "rev-vdW-DF2": -1.24, "RPBE-D3": -0.87, "HSE06-D3": null}, "why_null": {"HSE06-D3": "It was run only on the first mesh, which is too coarse for this state."}, "agreement": "The 3 functionals agree on the sign. They span 0.37 eV, or 39% of r²SCAN+rVV10's value.", "the_same_from_half_of_H2_eV": {"r²SCAN+rVV10": 1.39, "rev-vdW-DF2": 1.19, "RPBE-D3": 1.42, "HSE06-D3": null}, "energy_from_the_free_adsorbate_on_the_first_mesh_which_is_too_coarse_eV": {"r²SCAN+rVV10": -1.2, "rev-vdW-DF2": -1.48, "RPBE-D3": -1.12, "HSE06-D3": -1.16}, "in_r²SCAN+rVV10": {"geometry": {"about": "A bond here is a distance within 0.4 Å of the sum of two covalent radii, or 0.3 Å with H.", "binding": "It is bonded to 1 O of the surface. Within the slab 1 Al–O bond formed.", "bonds_to_the_surface": {"adsorbate H to surface O (which had bonds to 2 Al)": {"ang": [0.96], "bond_index_ICOBI": [0.79]}}, "height_of_its_lowest_H_over_the_outermost_O_ang": 0.71, "largest_move_in_the_slab_but_for_H_ang": {"Al": 0.88}, "shortest_distance_to_its_periodic_images_ang": 10.36}, "parts_of_the_energy_on_the_first_mesh_eV": {"straining_the_slab": 1.53, "joining_the_two_in_those_shapes": -2.73}, "rVV10's_term_within_the_whole_eV": -0.11, "bader_charges_e": {"net_on_the_adsorbate's_atoms": 0.62, "at_its_closest_bonds_before_and_after": {"surface O (which had bonds to 2 Al)": [-1.68, -1.49]}}, "shift_of_the_vacuum_level_on_adsorption_eV": -0.54, "moments_muB": {"free_adsorbate": 1.0, "clean_slab": 0.0, "slab_with_the_adsorbate": 1.0, "of_which_on_the_adsorbate_by_hirshfeld": 0.01, "largest_on_an_atom_of_the_slab": {"Al": 0.05}}, "vibrations": {"about": "Harmonic and unscaled. The slab is fixed. Modes against the surface are rough, and those under 100 cm⁻¹ aren't listed.", "adsorbed_per_cm": [3735, 856, 227], "change_of_zero_point_energy_on_adsorption_eV": 0.3}, "structure": {"about": "In Å, from the slab's nearest atom, with z along the outward normal.", "cell_ang": [[10.363, 0.0, 0.0], [-0.074, 10.699, 0.0], [0.0, 0.0, 27.0]], "adsorbate": ["H -0.15 0.63 0.71"], "nearest_atoms_of_the_slab": ["O 0.00 0.00 0.00", "Al 1.41 0.21 -1.12", "Al -1.24 -1.20 -0.79", "O -2.43 0.20 -0.98", "O 2.58 1.26 -0.50", "O -0.35 2.21 -1.99", "O -0.27 -0.95 -2.33", "Al -2.02 1.48 -2.04", "O -0.22 -2.61 -0.44", "O 2.15 -1.38 -1.15"]}}, "orbital_levels_from_the_vacuum_eV": {"about": "A thin slab's edges differ from a thick crystal's, and may be those of either face. An empty level within 1.2 eV of the vacuum is left out.", "r²SCAN+rVV10": {"clean_slab_over_the_whole_zone": {"highest_filled": -7.2, "lowest_empty": -2.87}, "free_adsorbate": {"highest_filled": -7.98}, "with_the_adsorbate_on_the_mesh": {"highest_filled": -2.79, "lowest_empty": -2.69, "shares_of_those_on_the_adsorbate": [0.02, 0.01]}}, "HSE06": {"clean_slab_over_the_whole_zone": {"highest_filled": -8.03, "lowest_empty": -2.64}, "free_adsorbate": {"highest_filled": -8.71}, "with_the_adsorbate_on_the_mesh": {"highest_filled": -2.77, "lowest_empty": -2.5, "shares_of_those_on_the_adsorbate": [0.02, 0.02]}}}, "notes_on_the_results": {"doubts": ["In HSE06, the DFT code gave the warning gap_may_close for the slab with the adsorbate.", "Its unpaired spin is spread over the slab in r²SCAN+rVV10. A self-trapped state, which could be lower, above all in a hybrid, wasn't searched for.", "With the adsorbate the slab has little or no gap in r²SCAN+rVV10, so the energy may depend more than usual on the cell, the mesh and the functional."]}, "runs_below": "They are those on the slab with its adsorbate, and any that ran out of memory. The references' had like inputs, and are left out with their warnings. The first steps were stopped after six on purpose, which the DFT code can call a failure.", "run_times": ["search for poses with the learned potential PET-MAD-S 1.6.0 and D3 (100 atoms): 644 s on 16 vCPUs (AMD EPYC).", "r²SCAN+rVV10 first steps from several poses in the DFT code, 3 runs (100 atoms): 302 to 778 s each on 8 vCPUs (AMD EPYC, Intel Xeon).", "r²SCAN+rVV10 relaxation, 4 runs (100 atoms): 74 to 211 s each on 8 vCPUs (Intel Xeon).", "r²SCAN+rVV10 forces at displaced structures, for vibrations, in the DFT code (100 atoms): 207 s on 8 vCPUs (AMD EPYC).", "r²SCAN+rVV10 single point (100 atoms): 238 s on 8 vCPUs (AMD EPYC).", "rev-vdW-DF2 and RPBE single points (100 atoms): 126 s on 8 vCPUs (AMD EPYC).", "HSE06 single point (100 atoms): 26 s on one H200.", "r²SCAN+rVV10 single point (100 atoms): 189 s on 16 vCPUs (AMD EPYC).", "rev-vdW-DF2 single point (100 atoms): 129 s on 16 vCPUs (AMD EPYC).", "RPBE single point (100 atoms): 339 s on 16 vCPUs (Intel Xeon)."]}